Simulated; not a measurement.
{"material": "amorphous Zr₆₂Al₁₆Ta₁₄Y₈ oxide", "family": "amorphous high-κ oxides", "design": {"base": "Zr", "second": "Ta", "second_percent": 14, "third": "Y", "third_percent": 8, "fourth": "Al", "fourth_percent": 16, "nitrogen": 0}, "nominal_atomic_percent": {"Al": 5.42, "O": 66.1, "Ta": 4.75, "Y": 2.71, "Zr": 21.02}, "method": "One cell of this glass, which learned potentials quenched from the melt and DFT then relaxed. One cell's values scatter about the glass's. Springs kept the hot anions from pairing. So fast a quench leaves more disorder than a real glass has, and the composition may really crystallise or unmix. VASP then calculated the cells in r²SCAN+rVV10 at one k-point, without spin. A cell counts as relaxed if no force is over 0.15 eV/Å. A learned potential proposes how the ions follow a strain or a field, and directions in which it slides are pinned. That can leave one cell's modulus a fifth too high. The moduli are Voigt's averages, an upper bound. Neighbours are counted within 1.32 times the cation's usual distance to its three nearest anions, and their means are over the cations. The mean bond length averages each kind of bond's median. The formation energy is from the elements' crystals and molecules, whose runs had their own cutoff and k-meshes, with no correction. The electrons' responses are plain r²SCAN's. The spectrum is of independent electrons on a finer mesh, with the empty bands raised by HSE06's shift. Tauc's line is fitted where α is 30,000 to 200,000 per cm, and no gap is given where it ends well below the cells' lowest transitions. The index is at 633 nm, from ε∞ in a finite field, with that spectrum's dispersion.", "check_against_measurements": {"summary": "Against measurements on dense films and bulk glasses of oxides and oxynitrides, this method's mean error, and its root-mean-square error in a change, were: density 1% low and 5% (45 cases); Young's modulus 18% low and 21% (29 cases); index 1% high and 3% (34 cases); dielectric constant κ 3% low and 37% (76 cases); Tauc gap 13% low and 23% (31 cases, and 1 with no value). Over amorphous materials of all sorts, they were 1% high and 2% for 50 bond lengths, and 1% high and 13% for 53 coordination numbers. No formation energy or thermal conductivity was compared.", "properties": {"density": {"bar": "met", "least_change_taken_as_resolved": "12%"}, "Young's modulus": {"bar": "missed, with an error in a change of 21% (23% among films), against a bar of 11% and 64% for predicting no change", "least_change_taken_as_resolved": "26%"}, "refractive index": {"bar": "missed, with an error in a change of 4.1% among films, against a bar of 3.5% and 19% for predicting no change", "least_change_taken_as_resolved": "7%"}, "dielectric constant κ": {"bar": "missed, with an error in a change of 37% (45% among films), against a bar of 15% and 90% for predicting no change", "least_change_taken_as_resolved": "57%"}, "Tauc gap": {"bar": "missed, with an error in a change of 23%, against a bar of 9% and 39% for predicting no change", "least_change_taken_as_resolved": "26%"}, "mean bond length": {"bar": "missed, with an error in a change of 2.7% among films, against a bar of 2% and 22% for predicting no change", "least_change_taken_as_resolved": "4%"}, "mean coordination number": {"bar": "missed, with an error in a change of 13% (15% among films), against a bar of 10% and 69% for predicting no change", "least_change_taken_as_resolved": "17%"}}}, "known_limit": "In the comparison with measurements, five of nine films with much La or Zr had a calculated κ of 1.6 to 1.8 times the measured one, though two of LaLuO₃ had a third too little. So a rise in κ that comes from adding either may not be real.", "atoms_in_the_cell": {"Al": 5, "O": 65, "Ta": 5, "Y": 2, "Zr": 21}, "density_g_per_cm3": 5.586, "youngs_modulus_gpa": 143.232, "mean_coordination": 6.182, "mean_bond_length_angstrom": 2.092, "formation_energy_ev_per_atom": -3.519, "bulk_modulus_gpa": 128.102, "shear_modulus_gpa": 54.517, "failures": [], "structure_from_the_learned_potential": {"cubic_cell_side_angstrom": 10.772, "positions_angstrom": {"Al": [[6.849, 5.285, 0.984], [8.363, 9.2, 5.161], [1.069, 2.063, 6.07], [7.846, 10.655, 10.098], [9.518, 8.953, 8.124]], "O": [[6.047, 4.671, 3.865], [1.954, 2.446, 9.713], [1.992, 1.633, 1.717], [5.261, 5.13, 9.354], [9.148, 7.729, 4.624], [4.358, 0.267, 7.297], [3.332, 0.28, 9.613], [7.493, 6.389, 10.496], [9.979, 5.198, 6.44], [1.697, 6.539, 6.602], [6.536, 9.396, 5.192], [3.807, 9.261, 5.098], [8.481, 7.494, 8.524], [5.922, 1.336, 4.951], [3.909, 6.491, 4.609], [5.085, 6.209, 7.072], [6.707, 10.138, 2.442], [5.063, 5.278, 1.19], [7.991, 4.482, 2.112], [10.039, 2.409, 5.927], [9.083, 2.059, 2.719], [1.184, 0.706, 7.458], [6.438, 10.686, 9.079], [0.038, 3.821, 1.951], [4.875, 3.4, 7.161], [9.955, 5.415, 3.768], [10.123, 9.661, 1.904], [7.224, 2.456, 7.33], [9.344, 10.574, 9.097], [5.827, 8.556, 7.626], [2.656, 3.925, 2.388], [2.863, 8.768, 7.884], [6.917, 6.758, 5.308], [2.211, 3.069, 6.992], [4.792, 8.542, 2.892], [8.539, 9.663, 6.831], [1.811, 4.945, 0.264], [5.15, 7.639, 10.074], [10.564, 2.18, 0.167], [2.824, 5.877, 8.707], [3.989, 3.524, 4.594], [8.753, 10.603, 4.245], [8.1, 1.171, 0.474], [2.165, 0.871, 5.142], [7.066, 3.679, 10.593], [6.983, 6.844, 2.239], [1.291, 8.779, 4.799], [1.385, 6.52, 3.839], [0.243, 8.492, 7.147], [1.107, 10.619, 10.574], [9.852, 2.788, 8.437], [4.855, 2.394, 9.521], [8.072, 3.855, 5.146], [2.231, 7.719, 10.29], [10.587, 8.313, 9.578], [10.463, 6.906, 0.985], [2.931, 6.573, 1.937], [9.512, 4.704, 10.499], [1.065, 3.012, 4.418], [4.025, 0.747, 2.744], [4.759, 9.808, 0.434], [2.222, 9.272, 1.896], [0.081, 6.006, 8.788], [7.796, 9.225, 0.33], [7.556, 4.869, 7.987]], "Ta": [[6.167, 3.551, 8.892], [9.483, 6.48, 10.034], [1.463, 7.302, 8.452], [1.426, 3.1, 0.636], [8.985, 3.752, 7.074]], "Y": [[6.711, 0.19, 6.923], [3.262, 5.01, 6.633]], "Zr": [[3.057, 0.04, 0.86], [0.129, 1.145, 9.184], [6.472, 6.756, 8.57], [0.075, 6.888, 5.368], [9.877, 3.342, 4.019], [0.587, 8.898, 0.638], [3.434, 1.849, 8.183], [2.782, 2.176, 3.636], [7.863, 5.911, 3.821], [6.026, 3.24, 5.415], [5.306, 10.356, 3.818], [2.097, 9.83, 6.29], [8.815, 3.089, 0.838], [4.613, 9.602, 9.056], [8.642, 0.058, 2.329], [5.291, 7.703, 5.759], [3.587, 6.154, 10.573], [6.189, 8.47, 1.201], [4.215, 5.121, 3.077], [2.812, 8.084, 3.531], [0.872, 5.666, 2.106]]}}, "structure_relaxed_by_dft": {"cubic_cell_side_angstrom": 10.745, "positions_angstrom": {"Al": [[6.843, 5.258, 0.994], [8.343, 9.178, 5.139], [1.056, 2.063, 6.049], [7.82, 10.611, 10.068], [9.493, 8.931, 8.097]], "O": [[6.028, 4.675, 3.861], [1.966, 2.426, 9.704], [1.943, 1.606, 1.739], [5.238, 5.114, 9.335], [9.123, 7.713, 4.59], [4.335, 0.267, 7.255], [3.314, 0.264, 9.568], [7.461, 6.377, 10.482], [9.944, 5.196, 6.411], [1.686, 6.521, 6.582], [6.525, 9.374, 5.165], [3.81, 9.259, 5.063], [8.459, 7.476, 8.498], [5.911, 1.339, 4.93], [3.901, 6.484, 4.594], [5.063, 6.189, 7.052], [6.703, 10.09, 2.428], [5.062, 5.272, 1.193], [7.984, 4.464, 2.134], [10.007, 2.399, 5.921], [9.066, 2.039, 2.703], [1.194, 0.714, 7.437], [6.412, 10.665, 9.054], [0.034, 3.8, 1.957], [4.856, 3.383, 7.16], [9.949, 5.407, 3.758], [10.121, 9.623, 1.927], [7.205, 2.461, 7.323], [9.315, 10.54, 9.063], [5.827, 8.539, 7.598], [2.653, 3.901, 2.355], [2.87, 8.728, 7.843], [6.904, 6.742, 5.322], [2.196, 3.062, 6.976], [4.794, 8.506, 2.878], [8.514, 9.631, 6.809], [1.794, 4.943, 0.261], [5.132, 7.616, 10.035], [10.537, 2.175, 0.158], [2.811, 5.852, 8.687], [3.966, 3.531, 4.589], [8.74, 10.594, 4.247], [8.08, 1.154, 0.467], [2.14, 0.871, 5.112], [7.038, 3.672, 10.59], [6.976, 6.821, 2.246], [1.293, 8.764, 4.783], [1.401, 6.5, 3.836], [0.242, 8.467, 7.131], [1.1, 10.588, 10.535], [9.818, 2.783, 8.436], [4.829, 2.384, 9.534], [8.051, 3.847, 5.136], [2.228, 7.717, 10.258], [10.551, 8.295, 9.554], [10.438, 6.9, 0.991], [2.925, 6.555, 1.928], [9.483, 4.704, 10.502], [1.061, 3.024, 4.413], [4.045, 0.777, 2.704], [4.746, 9.775, 0.424], [2.229, 9.269, 1.893], [0.075, 5.986, 8.769], [7.793, 9.176, 0.314], [7.541, 4.863, 7.986]], "Ta": [[6.136, 3.528, 8.878], [9.447, 6.479, 10.017], [1.448, 7.287, 8.431], [1.42, 3.098, 0.649], [8.96, 3.746, 7.07]], "Y": [[6.698, 0.189, 6.902], [3.243, 4.999, 6.607]], "Zr": [[3.061, 0.064, 0.848], [0.125, 1.134, 9.168], [6.458, 6.731, 8.536], [0.074, 6.863, 5.348], [9.842, 3.327, 4.007], [0.599, 8.873, 0.642], [3.419, 1.843, 8.163], [2.771, 2.165, 3.618], [7.86, 5.905, 3.825], [5.999, 3.241, 5.398], [5.297, 10.343, 3.798], [2.107, 9.819, 6.267], [8.789, 3.071, 0.837], [4.599, 9.558, 9.026], [8.634, 0.049, 2.324], [5.274, 7.694, 5.74], [3.579, 6.136, 10.541], [6.175, 8.428, 1.192], [4.203, 5.116, 3.066], [2.807, 8.07, 3.51], [0.857, 5.65, 2.114]]}}, "run_times": ["melt and quench on the learned potential PET-MAD-S 1.6 (with VASP's single points, to correct its pressure), 6 runs (97 to 103 atoms): 3,874 to 10,172 s each on 4 vCPUs (AMD EPYC, Intel Xeon).", "r²SCAN+rVV10 relaxation in VASP, 6 runs (97 to 103 atoms): 272 to 716 s each on 16 vCPUs (AMD EPYC).", "r²SCAN response to a field in VASP, 4 runs (97 to 103 atoms): 1,922 to 2,633 s each on 16 vCPUs (AMD EPYC).", "r²SCAN+rVV10 force constants in VASP, 4 runs (97 to 103 atoms): 482 to 730 s each on 16 vCPUs (AMD EPYC).", "r²SCAN+rVV10 elastic constants in VASP, 6 runs (97 to 103 atoms): 677 to 1,490 s each on 16 vCPUs (AMD EPYC, Intel Xeon).", "HSE06 levels in VASP, 4 runs (97 to 103 atoms): 185 to 313 s each on 16 vCPUs (AMD EPYC, Intel Xeon).", "r²SCAN optical spectrum in VASP, 4 runs (97 to 103 atoms): 565 to 1,665 s each on 16 vCPUs (AMD EPYC)."]}